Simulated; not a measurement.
{"series": "CH3CHOH* → CH3COH* + H*, on the clean faces of conductors", "what_changes": "the face", "about": "These values are gathered from the members' own records, and the series may have further members that aren't given here. A pair of members is compared in the methods that have both. The methods disagree on it if two put it in opposite orders, each by more than any stated margin, and it's otherwise too close to tell if one is within that margin. Signs are counted likewise. A percentage is null where the mean size is within the margin. Agreement between methods doesn't show that they're right.", "quantities": [{"quantity": "the reaction's energy, in eV", "methods_and_checks": ["Plane-wave PAW DFT. rev-vdW-DF2 made the structures and vibrations, from starts that learned potentials proposed, and r²SCAN+rVV10, optB88-vdW and RPBE are single points on those structures. optB88-vdW is close kin to rev-vdW-DF2, so their agreement shows little, and RPBE has no dispersion, so it binds large fragments too weakly. A star marks what is adsorbed. Each fragment is alone in its cell on a clean face, where a film that grows is crowded and rough. Energies are electronic, with no zero-point energy unless they say so. Against 9 binding energies of H, O and small molecules on Ru, Rh and Ir, derived from measurements, the mean absolute error was 0.33 eV (29% of the mean size) in rev-vdW-DF2, 0.49 (43%) in r²SCAN+rVV10, 0.33 (29%) in optB88-vdW and 0.29 (25%) in RPBE. In rev-vdW-DF2, all of them were too strong. RPBE's error is mostly that of NH₃ and two alkanes, which it binds too weakly or not at all. In rev-vdW-DF2, 7 differences between them of over 0.2 eV (0.61 on average) were 25% off, and 100% had the right sign. So rev-vdW-DF2 missed our pass mark (0.2 eV and 25%, with differences under 50% off and 85% right in sign). Trends between faces are barely tested. No measured case had a halogen, a precursor or a large ligand, or was on Mo or a compound."], "members": [{"member": "Pt(111)", "rev-vdW-DF2": -0.41, "r²SCAN+rVV10": -0.54, "optB88-vdW": -0.29, "RPBE": -0.32}, {"member": "Rh(111)", "rev-vdW-DF2": -0.32, "r²SCAN+rVV10": -0.33, "optB88-vdW": -0.25, "RPBE": -0.41}], "agreement": {"margin": 0.05, "all methods but RPBE": {"on_each_member's_sign": {"agree": 2, "disagree": 0}, "on_each_pair's_order": {"agree": 0, "disagree": 0, "too_close_to_tell": 1}}, "all methods": {"on_each_member's_sign": {"agree": 2, "disagree": 0}, "on_each_pair's_order": {"agree": 0, "disagree": 1}}, "r²SCAN+rVV10 against rev-vdW-DF2": {"on_each_member's_sign": {"agree": 2, "disagree": 0}, "on_each_pair's_order": {"agree": 1, "disagree": 0}, "mean_difference": -0.07, "mean_absolute_difference_as_percent_of_the_mean_size": 19.2, "mean_absolute_difference_in_changes_between_members_as_percent_of_their_mean_size": 133.3}, "optB88-vdW against rev-vdW-DF2": {"on_each_member's_sign": {"agree": 2, "disagree": 0}, "on_each_pair's_order": {"agree": 0, "disagree": 0, "too_close_to_tell": 1}, "mean_difference": 0.095, "mean_absolute_difference_as_percent_of_the_mean_size": 26.0, "mean_absolute_difference_in_changes_between_members_as_percent_of_their_mean_size": 55.6}, "RPBE against rev-vdW-DF2": {"on_each_member's_sign": {"agree": 2, "disagree": 0}, "on_each_pair's_order": {"agree": 0, "disagree": 1}, "mean_difference": 0.0, "mean_absolute_difference_as_percent_of_the_mean_size": 24.7, "mean_absolute_difference_in_changes_between_members_as_percent_of_their_mean_size": 200.0}}}, {"quantity": "the barrier, as the rise from the reactants to the highest of them, the top and the products, in eV", "methods_and_checks": ["Plane-wave PAW DFT. rev-vdW-DF2 made the structures and vibrations, from starts that learned potentials proposed, and r²SCAN+rVV10, optB88-vdW and RPBE are single points on those structures. optB88-vdW is close kin to rev-vdW-DF2, so their agreement shows little, and RPBE has no dispersion, so it binds large fragments too weakly. A star marks what is adsorbed. Each fragment is alone in its cell on a clean face, where a film that grows is crowded and rough. Energies are electronic, with no zero-point energy unless they say so. Against 15 barriers of small molecules on Ru, Rh, Ir and NiAl, derived from measurements (three are those of functionals that match molecular beams, one of them RPBE), the mean absolute error was 0.41 eV (46% of the mean size) in rev-vdW-DF2, 0.50 (55%) in r²SCAN+rVV10, 0.35 (39%) in optB88-vdW and 0.16 (18%) in RPBE. On average rev-vdW-DF2 put the 7 from the gas 0.56 eV (77%) too low, the 5 splittings on the surface 0.29 eV (31%) too low and the 3 recombinations 0.28 eV (22%) too high. In rev-vdW-DF2, 29 differences between them of over 0.2 eV (0.87 on average) were 58% off, and 86% had the right sign. So rev-vdW-DF2 missed our pass mark (0.2 eV and 25%, with differences under 50% off and 85% right in sign). RPBE met it. Trends between faces are barely tested. No measured case had a halogen, a precursor or a large ligand, or was on Mo or a silicide."], "members": [{"member": "Pt(111)", "rev-vdW-DF2": 0.45, "r²SCAN+rVV10": 0.42, "optB88-vdW": 0.54, "RPBE": 0.55}, {"member": "Rh(111)", "rev-vdW-DF2": 0.36, "r²SCAN+rVV10": 0.31, "optB88-vdW": 0.47, "RPBE": 0.5}], "agreement": {"margin": 0.05, "all methods but RPBE": {"on_each_member's_sign": {"agree": 2, "disagree": 0}, "on_each_pair's_order": {"agree": 1, "disagree": 0}}, "all methods": {"on_each_member's_sign": {"agree": 2, "disagree": 0}, "on_each_pair's_order": {"agree": 0, "disagree": 0, "too_close_to_tell": 1}}, "r²SCAN+rVV10 against rev-vdW-DF2": {"on_each_member's_sign": {"agree": 2, "disagree": 0}, "on_each_pair's_order": {"agree": 1, "disagree": 0}, "mean_difference": -0.04, "mean_absolute_difference_as_percent_of_the_mean_size": 9.9, "mean_absolute_difference_in_changes_between_members_as_percent_of_their_mean_size": 22.2}, "optB88-vdW against rev-vdW-DF2": {"on_each_member's_sign": {"agree": 2, "disagree": 0}, "on_each_pair's_order": {"agree": 1, "disagree": 0}, "mean_difference": 0.1, "mean_absolute_difference_as_percent_of_the_mean_size": 24.7, "mean_absolute_difference_in_changes_between_members_as_percent_of_their_mean_size": 22.2}, "RPBE against rev-vdW-DF2": {"on_each_member's_sign": {"agree": 2, "disagree": 0}, "on_each_pair's_order": {"agree": 0, "disagree": 0, "too_close_to_tell": 1}, "mean_difference": 0.12, "mean_absolute_difference_as_percent_of_the_mean_size": 29.6, "mean_absolute_difference_in_changes_between_members_as_percent_of_their_mean_size": 44.4}}}]}